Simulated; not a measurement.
{"formula": "K2UCl5", "space_group": "Pnma", "property": "a calculation that gave no result", "of": {"calculation": "the dielectric response"}, "method": {"name": "the dielectric response, for the crystal as relaxed in r²SCAN+U (U = 1 eV on uranium)", "program": "dft"}, "notes": ["Perturbation theory here doesn't take r²SCAN+U with spin. So this calculation moves atoms for the vibrations and the Born charges, and takes the electronic permittivity from HSE06, or failing that from PBEsol. It also repeats the whole in PBEsol, for comparison.", "The remaining notes are on the crystal's structure and ground state.", "The ground state's moments on uranium are the spins alone, without the orbital moments that spin–orbit coupling brings. The real moments on uranium, and their order, may be quite different, or they may vanish.", "In our tests on UO₂, CeO₂ and CeF₃, the gap in r²SCAN+U was about 1 to 3 eV too narrow (against the measured gaps in Chen and Kaltsoyannis, J. Phys. Chem. C 126, 11426, 2022; Lukens et al., Chemical Science, 2023; and Itoh et al., Journal of Luminescence, 2009).", "With spin–orbit coupling a gap in r²SCAN+U is usually too narrow, so it needn't be nearer the real one than the gap without.", "r²SCAN+U can choose the wrong magnetic order, or give one to a crystal that really has none."], "caution": "The crystal's structure or ground state is in some doubt; see the notes after the results.", "structure": {"cell": {"a": 12.808, "b": 8.807, "c": 8.019}, "sites": [["K", "8d", 0.1724, 0.0044, 0.0452], ["U", "4c", 0.0049, 0.25, 0.5764], ["Cl", "4c", 0.0069, 0.25, 0.9292], ["Cl", "4c", 0.1804, 0.25, 0.3669], ["Cl", "4c", 0.2927, 0.25, 0.8286], ["Cl", "8d", 0.0827, 0.5434, 0.6631]], "relaxed_in": "r²SCAN+U (U = 1 eV on uranium)", "starting_structure": "a calculated one from the Materials Project"}, "ground_state": {"method": "r²SCAN+U", "program": "dft", "energy_above_hull_meV_per_atom": 0, "magnetic_order": "ferromagnetic", "kind_of_order_is_decided_in_this_method": false}, "notes_on_the_results": {"notes": ["The electrons did not reach self-consistency.", "The remaining notes are on the crystal's structure and ground state.", "The magnetic order is undecided, since the lowest states are too close to rank with confidence.", "The ground state's band edges weren't searched for again with spin–orbit coupling, so its gap with that may be too wide."]}, "run_times": {"this_calculation": ["r²SCAN+U finite-difference Γ-point phonons with their ground state, with its SCF unconverged (32 atoms, 24 k-points, spin-polarised): 30 min on 16 vCPUs (Intel Xeon).", "r²SCAN+U single point with Berry-phase polarisation, 9 runs (32 atoms, 48 k-points, spin-polarised): 6.7 to 22 min each on 16 vCPUs, summing to 1.7 h.", "r²SCAN+U single point with Berry-phase polarisation, with its SCF unconverged, 4 runs (32 atoms, 48 k-points, spin-polarised): 13 to 31 min each on 16 vCPUs, summing to 89 min.", "Together these used 59 vCPU-hours."]}}